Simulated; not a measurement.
{"formula": "Y2IrSi2", "space_group": "P4/mbm", "property": "relaxed structure and formation energy", "method": {"name": "r²SCAN", "program": "our DFT code", "known_error": "On alloys and other crystals with few anions or none in our tests, it missed measured formation enthalpies by 0.05 eV per atom and volumes by 1.5% on average. Its competing phases and elements may have used any of our builds. Put on one zero, their energies agreed within 0.13 meV per atom in nine of ten, but about one magnetic run in fifty ended in another state."}, "notes": ["A learned potential took the relaxation's first steps, and DFT finished it. No distortion of lower symmetry was looked for, except any that an order of spins or orbitals brings, so the crystal may be unstable against one.", "The values with spin–orbit coupling rest on a further run, with no atom moved. All the others leave it out.", "The hull is built from a list of measured and predicted phases of these elements, in the same method. Most of those were relaxed by a learned potential and then loosely by DFT, which in a few left the potential's cell as it was.", "In our tests the cohesive energies of 22 transition metals missed by 0.4 eV per atom on average, and a compound carries its elements' errors in proportion.", "The states at the Fermi level are averaged over about 0.1 eV.", "The formation energy is relative to hcp Y (ferromagnetic in r²SCAN, unlike the real metal; the moments lower that metal by about 40 meV per Y atom), fcc Ir and diamond Si."], "structure": {"cell": {"a": 6.498, "c": 4.475}, "sites": [["Y", "4g", 0.1756, 0.6756, 0], ["Ir", "2b", 0, 0, 0.5], ["Si", "4h", 0.3666, 0.8666, 0.5]], "relaxed_in": "r²SCAN", "before_relaxation": {"source": "a calculated one from the Open Quantum Materials Database", "space_group": "P4/mbm", "cell": {"a": 6.526, "c": 4.473}, "sites": [["Y", "4g", 0.1753, 0.6753, 0], ["Ir", "2b", 0, 0, 0.5], ["Si", "4h", 0.3665, 0.8665, 0.5]]}}, "values": {"formation_energy_eV_per_atom": -1.013, "energy_above_hull_meV_per_atom": 33, "cohesive_energy_eV_per_atom": 5.95, "band_gap_eV": 0.0, "states_at_fermi_level_per_eV_per_atom": 0.49, "unenhanced_sommerfeld_coefficient_mJ_per_K2_per_mol_of_atoms": 1.14, "density_g_per_cm3": 7.49, "volume_Å3_per_atom": 18.9, "magnetic_order": "none", "formation_energy_with_spin_orbit_eV_per_atom": -1.008, "band_gap_with_spin_orbit_eV": 0.0, "states_at_fermi_level_with_spin_orbit_per_eV_per_atom": 0.49, "dimensions_of_bonding": 3, "is_polar": false, "nearest_neighbours_Å": {"Si–Si": 2.45, "Ir–Si": 2.53, "Y–Si": 2.84}, "neighbours": {"Y": "6 Si (2 at 2.84 and 4 at 3.02 Å), 5 Y (1 at 3.23 and 4 at 3.39 Å) and 4 Ir at 3.28 Å", "Ir": "4 Si at 2.53 Å and 8 Y at 3.28 Å", "Si": "1 Si at 2.45 Å, 2 Ir at 2.53 Å and 6 Y (2 at 2.84 and 4 at 3.02 Å)"}, "lowest_mixture_of_other_formulas": [{"formula": "Y3IrSi3", "space_group": "C2/m", "share_of_atoms": 0.7, "formation_energy_eV_per_atom": -1.004, "structure_is_by_analogy": true}, {"formula": "YIrSi", "space_group": "Pnma", "share_of_atoms": 0.3, "formation_energy_eV_per_atom": -1.143, "structure_is_from": "the Materials Project"}], "energy_above_that_mixture_meV_per_atom": 33}, "repeats": [{"of": "relaxation and ground state", "report": ["VASP relaxed Y₂IrSi₂ again in r²SCAN, from our DFT code's structure but with its own starting spins, with VASP's own PAW files and energies of the elements. Our DFT code's values are in brackets.", "It has space group P4/mbm, with a = 6.501 Å (6.498 Å), c = 4.471 Å (4.475 Å), and no atom shifted by more than 0.003 Å within the cell.", "Formation energy: −1.011 eV per atom (−1.013).", "Volume: 18.90 Å³ per atom (18.90).", "Gap: 0.00 eV (0.00)."], "run_times": {"this_calculation": ["The learned potential PET-OMat, finite-difference Hessian to precondition DFT's relaxation, 2 runs (10 atoms): 15 s each on 4 vCPUs (AMD EPYC)."]}}], "notes_on_the_results": {"notes": ["Another structure of this formula, one built by analogy with a form of Y₂RhSi₂, in space group C2/m, lies 33 meV per atom below the crystal. That structure has a formation energy of −1.046 eV per atom and 19.6 Å³ per atom, and is listed with 10 atoms in its primitive cell. On its own mesh of k-points, that structure's gap is zero in r²SCAN.", "No lower state came from starting with parallel or opposed spins."]}, "run_times": {"relaxation_and_ground_state": ["The learned potential PET-MAD, first guess at the structure, which DFT may not use (10 atoms): 15 s on 4 vCPUs (AMD EPYC).", "Our DFT code, r²SCAN single point, 10 runs (10 atoms): from 6 s (200 k-points, light settings) to 20 s (160 k-points, spin-polarised, light settings) on 4 vCPUs (AMD EPYC), summing to 1.9 min.", "Our DFT code, r²SCAN single point, 3 runs (20 atoms, spin-polarised, light settings): from 7 s (100 k-points) to 12 s (96 k-points) on 16 vCPUs (AMD EPYC), summing to 30 s.", "Our DFT code, r²SCAN relaxation (10 atoms, 200 k-points, 4 steps): 11 s on 4 vCPUs (AMD EPYC).", "Our DFT code, r²SCAN single point with band energies (10 atoms, 216 k-points, bands at 127 k-points): 11 s on 16 vCPUs (AMD EPYC).", "Our DFT code, r²SCAN single point with density of states (10 atoms, 175 k-points, 1,400-point k-mesh for the density of states): 6 s on 16 vCPUs (AMD EPYC).", "Our DFT code, r²SCAN+SOC single point with density of states (10 atoms, 175 k-points, 1,400-point k-mesh for the density of states): 23 s on 16 vCPUs (AMD EPYC).", "Together these used 28 vCPU-minutes."]}}